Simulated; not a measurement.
{"formula": "C14H30N8O4Pt", "space_group": "P-1", "property": "relaxed structure and formation energy", "method": {"name": "r²SCAN+rVV10", "program": "dft", "known_error": "On molecular and organic crystals with hydrogen in our tests, none with a Hubbard U, it put 14 formation energies 0.1 eV per atom below their measured enthalpies, and made volumes 5% too small, on average. Its competing phases and elements may have used any of our builds. Put on one zero, their energies agreed within 0.13 meV per atom in nine of ten, but about one magnetic run in fifty ended in another state."}, "notes": ["The values with spin–orbit coupling rest on a further run, with no atom moved. All the others leave it out.", "The hull is built from a list of measured and predicted phases of these elements, in the same method. Most of those were relaxed by a learned potential and then loosely by DFT, which in a few left the potential's cell as it was.", "In our tests the cohesive energies of 22 transition metals missed by 0.4 eV per atom on average, and a compound carries its elements' errors in proportion.", "The formation energy leaves out zero-point energy, which matters with so much hydrogen, and in our tests those of compounds rich in N–H bonds lay 0.06 to 0.19 eV per atom below their measured enthalpies.", "The cohesive energy is relative to free atoms, and not to free molecules.", "An organic compound can lie far above the hull and still keep, since its bonds change only over high barriers.", "The groups are judged by their atoms' distances, and leave out bonds to metals.", "A label such as C1 counts that element's sites, in the structure's order.", "The formation energy is relative to fcc Pt, graphite, O₂ molecules, N₂ molecules and H₂ molecules.", "Our list of phases has no other structure of this formula, so none was compared.", "In a crystal of molecules, the gap in r²SCAN+rVV10 was typically 35 to 45% narrower than by G₀W₀ in our tests."], "structure": {"cell": {"a": 6.872, "b": 7.337, "c": 9.814, "alpha": 109.59, "beta": 99.74, "gamma": 97.18}, "sites": [["Pt", "1a", 0, 0, 0], ["C", "2i", 0.1528, 0.4079, 0.6973], ["C", "2i", 0.157, 0.742, 0.74], ["C", "2i", 0.2356, 0.7232, 0.6103], ["C", "2i", 0.2609, 0.1925, 0.4836], ["C", "2i", 0.2679, 0.5447, 0.5304], ["C", "2i", 0.3707, 0.3094, 0.1022], ["C", "2i", 0.3765, 0.8044, 0.1827], ["O", "2i", 0.1117, 0.2559, 0.7284], ["O", "2i", 0.2965, 0.7525, 0.2917], ["N", "2i", 0.1188, 0.9124, 0.8204], ["N", "2i", 0.1184, 0.582, 0.7784], ["N", "2i", 0.1539, 0.2777, 0.0371], ["N", "2i", 0.2325, 0.3868, 0.5728], ["H", "2i", 0.0851, 0.3756, 0.1058], ["H", "2i", 0.147, 1.0172, 0.7762], ["H", "2i", 0.1353, 0.2987, 0.9377], ["H", "2i", 0.1272, 0.0822, 0.4639], ["H", "2i", 0.1536, 0.7587, 0.2762], ["H", "2i", 0.2641, 0.8462, 0.5743], ["H", "2i", 0.2831, 0.1958, 0.3773], ["H", "2i", 0.2971, 0.7083, 0.0694], ["H", "2i", 0.3206, 0.5193, 0.4289], ["H", "2i", 0.3698, 0.9569, 0.193], ["H", "2i", 0.3921, 0.1538, 0.539], ["H", "2i", 0.3919, 0.3137, 0.2158], ["H", "2i", 0.4333, 0.1876, 0.0388], ["H", "2i", 0.4512, 0.4478, 0.1031], ["H", "2i", 0.4658, 0.2101, 0.8009]], "relaxed_in": "r²SCAN+rVV10", "before_relaxation": {"source": "a measured one from the Crystallography Open Database", "space_group": "P-1", "cell": {"a": 7.045, "b": 7.421, "c": 9.966, "alpha": 109.25, "beta": 99.22, "gamma": 95.02}, "sites": [["Pt", "1a", 0, 0, 0], ["C", "2i", 0.1507, 0.4096, 0.7023], ["C", "2i", 0.1508, 0.7392, 0.7408], ["C", "2i", 0.2289, 0.717, 0.6124], ["C", "2i", 0.2615, 0.1932, 0.4924], ["C", "2i", 0.2637, 0.5404, 0.5351], ["C", "2i", 0.3621, 0.2881, 0.1023], ["C", "2i", 0.3721, 0.796, 0.1834], ["O", "2i", 0.1123, 0.2618, 0.7348], ["O", "2i", 0.293, 0.7403, 0.2897], ["N", "2i", 0.1117, 0.909, 0.8191], ["N", "2i", 0.1149, 0.5834, 0.7818], ["N", "2i", 0.1535, 0.2661, 0.0375], ["N", "2i", 0.2306, 0.3861, 0.5799], ["H", "2i", 0.086, 0.36, 0.1], ["H", "2i", 0.138, 0.99, 0.779], ["H", "2i", 0.147, 0.292, 0.959], ["H", "2i", 0.148, 0.094, 0.474], ["H", "2i", 0.169, 0.739, 0.278], ["H", "2i", 0.254, 0.822, 0.58], ["H", "2i", 0.285, 0.192, 0.406], ["H", "2i", 0.312, 0.704, 0.083], ["H", "2i", 0.318, 0.513, 0.449], ["H", "2i", 0.364, 0.931, 0.198], ["H", "2i", 0.374, 0.159, 0.539], ["H", "2i", 0.376, 0.277, 0.203], ["H", "2i", 0.411, 0.185, 0.043], ["H", "2i", 0.439, 0.408, 0.107], ["H", "2i", 0.486, 0.222, 0.808]]}}, "values": {"formation_energy_eV_per_atom": -0.284, "energy_above_hull_meV_per_atom": 138, "cohesive_energy_eV_per_atom": 4.39, "band_gap_eV": 2.64, "gap_is_direct": false, "least_direct_gap_eV": 2.69, "density_g_per_cm3": 2.1, "volume_Å3_per_atom": 7.91, "magnetic_order": "none", "formation_energy_with_spin_orbit_eV_per_atom": -0.283, "band_gap_with_spin_orbit_eV": 2.56, "least_direct_gap_with_spin_orbit_eV": 2.6, "covalent_groups_of_non_metals_per_formula_unit": {"C5H6N3O": 2, "CH5N": 2, "CH4O": 2}, "dimensions_of_bonding": 0, "is_polar": false, "nearest_neighbours_Å": {"O–H": 0.98, "N–H": 1.02, "C–H": 1.08, "C–O": 1.26, "C–N": 1.32, "Pt–N": 2.01}, "neighbours": {"Pt": "4 N (2 at 2.01 and 2 at 2.06 Å) [PtN₄ square, angles 85 to 95°]", "C1": "1 O at 1.26 Å and 2 N at 1.33 and 1.39 Å", "C2": "2 N at 1.32 and 1.36 Å and 1 C at 1.44 Å", "C3": "1 H at 1.08 Å and 2 C at 1.35 and 1.44 Å (C–C–C 118°)", "C4 and C6": "3 H at 1.09 Å and 1 N at 1.46 to 1.47 Å", "C5": "1 H at 1.08 Å, 1 C at 1.35 Å and 1 N at 1.36 Å (C–C–N 121°)", "C7": "3 H (1 at 1.09 and 2 at 1.10 Å) and 1 O at 1.42 Å", "O1": "1 C at 1.26 Å", "O2": "1 H at 0.98 Å and 1 C at 1.42 Å", "N1": "1 H at 1.02 Å, 1 C at 1.32 Å and 1 Pt at 2.01 Å (C–N–Pt 134°)", "N2": "2 C at 1.33 and 1.36 Å (121° apart)", "N3": "2 H at 1.03 Å (108° apart), 1 C at 1.47 Å and 1 Pt at 2.06 Å (C–N–Pt 113°)", "N4": "3 C (1 at 1.36, 1 at 1.39 and 1 at 1.46 Å)", "H1": "1 N at 1.03 Å, facing 1 N at 1.94 Å (N–H···N 148°)", "H2 and H3": "1 N at 1.02 to 1.03 Å, facing 1 O at 1.95 to 1.99 Å (N–H···O 157 to 163°)", "H4, H6, H7, H8, H9, H10, H11, H12, H13, H14 and H15": "1 C at 1.08 to 1.10 Å", "H5": "1 O at 0.98 Å, facing 1 O at 1.80 Å (O–H···O 169°)"}, "lowest_mixture_of_other_formulas": [{"formula": "NH3·H2O", "space_group": "Pbca", "share_of_atoms": 0.368, "formation_energy_eV_per_atom": -0.675}, {"formula": "NH3", "space_group": "P2_13", "share_of_atoms": 0.281, "formation_energy_eV_per_atom": -0.365, "structure_is_from": "the Materials Project"}, {"formula": "C", "share_of_atoms": 0.237}, {"formula": "NH4CH2O2N", "space_group": "Ibam", "share_of_atoms": 0.097, "formation_energy_eV_per_atom": -0.731, "structure_is_from": "the Materials Project"}, {"formula": "Pt", "share_of_atoms": 0.018}], "energy_above_that_mixture_meV_per_atom": 138}, "measured": ["Measured at 153 K: a = 7.045 Å, b = 7.421 Å, c = 9.966 Å, α = 109.25°, β = 99.22° and γ = 95.02° (Inorganic Chemistry, 1999; COD 4322121). The relaxed volume is 6.1% smaller. In the measured cell, the relaxed fractional coordinates put every atom but H within 0.17 Å of its measured place, and every H within 0.32 Å. A measured place of H is often rough, above all where it was found with X-rays, which hardly see H and put it too near the atom that it is bonded to."], "notes_on_the_results": {"notes": ["DFT reaches this structure both by itself and after a learned potential has taken the relaxation's first steps. No distortion of lower symmetry was looked for, except any that an order of spins or orbitals brings, so the crystal may be unstable against one.", "Its volume ends 6% smaller than in the measured structure from which it began. The calculation leaves out thermal and zero-point expansion.", "The strongest bonds, judged by their lengths, form separate PtC₁₂O₂N₈H₂₂ and CH₄O groups, and the shortest contact between those is O–H at 1.80 Å. Between atoms other than H it is O–O at 2.77 Å.", "No moments survive from a start with parallel spins.", "The band gap is indirect, from the zone-boundary point k = (0.5, −0.5, 0.5) to the zone-boundary point k = (0, 0, 0.5). The least direct gap lies at the zone-boundary point k = (0, 0, 0.5). Here k is in the reciprocal axes of the conventional cell."]}, "run_times": {"relaxation_and_ground_state": ["The learned potential PET-MAD, first guess at the structure, which DFT may not use (57 atoms): 38 s on 4 vCPUs (AMD EPYC).", "r²SCAN+rVV10 single point, 3 runs (57 atoms): from 5 s (18 k-points) to 19 s (24 k-points, spin-polarised) on 16 vCPUs, summing to 35 s.", "r²SCAN+rVV10 relaxation, 5 runs (57 atoms): from 10 s (30 k-points, 2 steps) to 37 s (24 k-points, 15 steps) on 16 vCPUs (AMD EPYC), summing to 89 s.", "r²SCAN+rVV10 single point with band energies, 2 runs (57 atoms, 30 k-points): 14 s (bands at 44 k-points) and 42 s (bands at 117 k-points) on 16 vCPUs.", "r²SCAN+rVV10+SOC single point with band energies (57 atoms, 18 k-points, bands at 14 k-points): 11 s on 16 vCPUs (AMD EPYC).", "Together these used 53 vCPU-minutes."]}}